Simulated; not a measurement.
{"formula": "BaLa3S4", "space_group": "P6_3/mmc", "property": "relaxed structure and formation energy", "method": {"name": "r²SCAN+rVV10", "program": "dft", "known_error": "On compounds with a large volume per atom in our tests, it missed measured formation enthalpies by 0.06 eV per atom and volumes by 1.7% on average. Its competing phases and elements may have used one too. Put on one zero, their energies agreed within 0.13 meV per atom in nine of ten, but about one magnetic run in fifty ended in another state."}, "notes": ["A learned potential took the relaxation's first steps, and DFT finished it. No distortion of lower symmetry was looked for, except any that an order of spins or orbitals brings, so the crystal may be unstable against one.", "The hull is built from a list of measured and predicted phases of these elements, in the same method. Most of those were relaxed by a learned potential and then loosely by DFT, which in a few left the potential's cell as it was.", "The states at the Fermi level are averaged over about 0.1 eV.", "A label such as La1 counts that element's sites, in the structure's order.", "The formation energy is relative to bcc Ba, double hcp La and orthorhombic S₈.", "Our list of phases has no other structure of this formula, so none was compared."], "structure": {"cell": {"a": 4.194, "c": 28.05}, "sites": [["Ba", "2c", "1/3", "2/3", 0.25], ["La", "2a", 0, 0, 0], ["La", "4f", "1/3", "2/3", 0.6184], ["S", "4e", 0, 0, 0.1786], ["S", "4f", "1/3", "2/3", 0.0597]], "relaxed_in": "r²SCAN+rVV10", "before_relaxation": {"source": "a calculated one from the Alexandria database", "space_group": "P6_3/mmc", "cell": {"a": 4.222, "c": 28.028}, "sites": [["Ba", "2c", "1/3", "2/3", 0.25], ["La", "2a", 0, 0, 0], ["La", "4f", "1/3", "2/3", 0.6177], ["S", "4e", 0, 0, 0.1777], ["S", "4f", "1/3", "2/3", 0.0596]]}}, "values": {"formation_energy_eV_per_atom": -2.436, "energy_above_hull_meV_per_atom": 26, "cohesive_energy_eV_per_atom": 5.84, "band_gap_eV": 0.0, "states_at_fermi_level_per_eV_per_atom": 0.48, "unenhanced_sommerfeld_coefficient_mJ_per_K2_per_mol_of_atoms": 1.13, "density_g_per_cm3": 5.3, "volume_Å3_per_atom": 26.7, "magnetic_order": "none", "dimensions_of_bonding": 3, "is_polar": false, "nearest_neighbours_Å": {"La–S": 2.93, "Ba–S": 3.14}, "neighbours": {"Ba": "6 S at 3.14 Å [BaS₆ trigonal prism]", "La1": "6 S at 2.94 Å [LaS₆ octahedron]", "La2": "6 S (3 at 2.93 and 3 at 2.95 Å) [LaS₆ octahedron]", "S1": "3 La at 2.95 Å and 3 Ba at 3.14 Å", "S2": "6 La (3 at 2.93 and 3 at 2.94 Å)"}, "lowest_mixture_of_other_formulas": [{"formula": "LaS", "space_group": "Fm-3m", "share_of_atoms": 0.75, "formation_energy_eV_per_atom": -2.466, "structure_is_from": "the Materials Project"}, {"formula": "BaS", "space_group": "Fm-3m", "share_of_atoms": 0.25, "formation_energy_eV_per_atom": -2.448, "structure_is_from": "the Materials Project"}], "energy_above_that_mixture_meV_per_atom": 26}, "notes_on_the_results": {"notes": ["Through its 6 S, Ba shares edges with 6 Ba and 6 La, and corners with 6 La. Through its 6 S, La1 shares edges with 12 La, and corners with 6 La (La–S–La 179°). Through its 6 S, La2 shares edges with 3 Ba and 9 La, and corners with 3 Ba and 3 La (La–S–La 179°).", "The relaxed crystal is itself among the listed phases, one from Alexandria.", "No lower state came from starting with parallel spins."]}, "run_times": {"relaxation_and_ground_state": ["The learned potential PET-MAD, first guess at the structure, which DFT may not use (16 atoms): 10 s on 4 vCPUs (Intel Xeon).", "r²SCAN+rVV10 single point, 5 runs (16 atoms): from 11 s (162 k-points, light settings) to 73 s (162 k-points, spin-polarised, light settings) on 4 vCPUs, summing to 3.3 min.", "r²SCAN+rVV10 relaxation (16 atoms, 162 k-points, 4 steps): 15 s on 16 vCPUs (AMD EPYC).", "r²SCAN+rVV10 single point with band energies (16 atoms, 200 k-points, bands at 78 k-points): 1.7 min on 4 vCPUs (Intel Xeon Platinum 8375C).", "Together these used 25 vCPU-minutes."]}}